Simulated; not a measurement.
{"formula": "MgGaAl", "space_group": "F-43m", "property": "relaxed structure and formation energy", "method": {"name": "r²SCAN", "program": "dft", "known_error": "On alloys and other crystals with few anions or none in our tests, it missed measured formation enthalpies by 0.05 eV per atom and volumes by 1.5% on average. Its competing phases and elements may have used any of our builds. Put on one zero, their energies agreed within 0.13 meV per atom in nine of ten, but about one magnetic run in fifty ended in another state."}, "notes": ["A learned potential took the relaxation's first steps, and DFT finished it. No distortion of lower symmetry was looked for, except any that an order of spins or orbitals brings, so the crystal may be unstable against one.", "The hull is built from a list of measured and predicted phases of these elements, in the same method. Most of those were relaxed by a learned potential and then loosely by DFT, which in a few left the potential's cell as it was.", "The states at the Fermi level are averaged over about 0.1 eV.", "The formation energy is relative to hcp Mg, α-Ga and fcc Al."], "values": {"formation_energy_eV_per_atom": -0.103, "energy_above_hull_meV_per_atom": 15, "cohesive_energy_eV_per_atom": 2.82, "band_gap_eV": 0.0, "states_at_fermi_level_per_eV_per_atom": 0.18, "unenhanced_sommerfeld_coefficient_mJ_per_K2_per_mol_of_atoms": 0.43, "density_g_per_cm3": 3.39, "volume_Å3_per_atom": 19.79, "magnetic_order": "none", "dimensions_of_bonding": 3, "is_polar": false, "nearest_neighbours_Å": {"Ga–Al": 2.68, "Mg–Ga": 2.68}, "neighbours": {"Mg": "4 Ga at 2.68 Å and 6 Al at 3.10 Å", "Ga": "4 Mg at 2.68 Å and 4 Al at 2.68 Å", "Al": "4 Ga at 2.68 Å and 6 Mg at 3.10 Å"}, "lowest_mixture_of_other_formulas": [{"formula": "MgGa", "space_group": "Cmcm", "share_of_atoms": 0.667, "formation_energy_eV_per_atom": -0.173, "structure_is_by_analogy": true}, {"formula": "Al", "share_of_atoms": 0.333}], "energy_above_that_mixture_meV_per_atom": 12}, "structure": {"cell": {"a": 6.192}, "sites": [["Mg", "4a", 0, 0, 0], ["Ga", "4c", 0.25, 0.25, 0.25], ["Al", "4b", 0.5, 0.5, 0.5]], "relaxed_in": "r²SCAN", "before_relaxation": {"source": "a calculated one from the Alexandria database", "space_group": "F-43m", "cell": {"a": 6.254}, "sites": [["Mg", "4a", 0, 0, 0], ["Ga", "4c", 0.25, 0.25, 0.25], ["Al", "4b", 0.5, 0.5, 0.5]]}}, "notes_on_the_results": {"notes": ["The crystal lies 15 meV per atom above another structure of this formula, one from Alexandria in space group Pnma. That structure has a formation energy of −0.119 eV per atom and 18.2 Å³ per atom, and is listed with 12 atoms in its primitive cell. On its own mesh of k-points, that structure's gap is zero in r²SCAN.", "No moments survive from a start with parallel spins.", "Its electrons could fill whole bands, but these overlap the next by at least 1.04 eV."]}, "run_times": {"relaxation_and_ground_state": ["The learned potential PET-MAD, first guess at the structure, which DFT may not use (3 atoms): 12 s on 4 vCPUs (AMD EPYC).", "r²SCAN single point, 3 runs (3 atoms): from 4 s (6×6×6 k-mesh, spin-polarised) to 7 s (8×8×8 k-mesh, spin-polarised, light settings) on 4 vCPUs (Intel Xeon), summing to 17 s.", "r²SCAN relaxation, 2 runs (3 atoms, 4 steps): 12 s (15×15×15 k-mesh) and 14 s (9×9×9 k-mesh) on 4 vCPUs (Intel Xeon).", "r²SCAN single point with band energies (3 atoms, 9×9×9 k-mesh, bands at 132 k-points): 6 s on 4 vCPUs (Intel Xeon).", "Together these used 4.1 vCPU-minutes."]}}